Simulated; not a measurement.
{"formula": "FeSb2S4", "space_group": "Pnma", "property": "surface energy and band edges", "of": {"face": "(0 0 1)", "termination": "S, with S at 0.48 Å and Fe at 0.87 Å beneath it as cut"}, "method": {"name": "r²SCAN on a slab, with HSE06 for the band edges that are marked so", "program": "dft", "known_error": "Magnets with a gap are untested, and on ten faces of other crystals ionisation energies were on average 0.8 eV too low in r²SCAN and 0.4 eV off in HSE06, and up to 1.7 and 1.1 too low."}, "notes": ["The slab was started in the crystal's magnetic order, and no other was tried at the face.", "The moments are sizes, for each element's outermost atoms, however deep those lie. Each is within a sphere whose radius is about 0.4 of its atom's shortest bond, so a change in that bond at the face changes the value by that alone.", "The cut breaks 4.6 Fe–S (2.40 Å) bonds per nm², for the two new faces together.", "The slab's atoms weren't shaken in DFT, so any distortion that orders the orbitals at the face may have been missed. In our tests with a U on six faces whose ions have a choice of orbitals, shaking lowered two surface energies, by 12 and 23%.", "The slab is bare and stoichiometric. A learned potential (PET-OMat) chose its cut and starting positions, from which r²SCAN relaxed it, with its middle held. A reconstruction may have been missed.", "The values leave out spin–orbit coupling.", "The remaining notes are on the crystal's structure and ground state.", "r²SCAN can choose the wrong magnetic order, or give one to a crystal that really has none."], "caution": "The crystal's structure or ground state is in some doubt; see the notes after the results.", "structure": {"cell": {"a": 11.589, "b": 3.753, "c": 14.387}, "sites": [["Fe", "4c", 0.1818, 0.25, 0.1656], ["Sb", "4c", 0.0386, 0.25, 0.6183], ["Sb", "4c", 0.3576, 0.25, 0.4392], ["S", "4c", 0.0737, 0.25, 0.3077], ["S", "4c", 0.201, 0.25, 0.7257], ["S", "4c", 0.2711, 0.25, 0.0081], ["S", "4c", 0.4506, 0.25, 0.5951]], "relaxed_in": "r²SCAN", "starting_structure": "a measured one from the Crystallography Open Database", "slab": {"atoms": 112, "thickness_A": 28.8, "surface_cell": {"a": 7.51, "b": 11.59, "gamma": 90.0}}}, "values": {"surface_energy_J_per_m2": 0.21, "ionisation_energy_eV": 5.45, "electron_affinity_eV": 4.82, "ionisation_energy_hse06_eV": 6.25, "electron_affinity_hse06_eV": 4.5, "gap_at_face_eV": 0.63, "tensile_surface_stress_averaged_over_directions_N_per_m": 0.3, "outer_atoms_move_out_from_slab_middle_A": {"S": 0.06}, "moment_within_spheres_of_topmost_atoms_μB": {"Fe": 3.3}, "their_moment_within_spheres_in_the_crystal_μB": {"Fe": 3.37}}, "ground_state": {"method": "r²SCAN", "program": "dft", "energy_above_hull_meV_per_atom": 37, "magnetic_order": "antiferromagnetic"}, "notes_on_the_results": {"notes": ["The remaining notes are on the crystal's structure and ground state.", "Without a U, the gap in r²SCAN of a compound with moments on an open d shell can be several times too narrow."]}, "run_times": {"this_property": ["The learned potential PET-OMat, first guess at the structure, which DFT may not use (56 atoms): 8 s on 4 vCPUs (AMD EPYC).", "The learned potential PET-OMat, screening and relaxations of candidate slabs, 6 runs: from 8 s (at most 96 atoms) to 11 min (at most 200 atoms, 10 faces) on 16 vCPUs (AMD EPYC), summing to 21 min.", "r²SCAN relaxation in a fixed cell, 5 runs (spin-polarised, cell with vacuum): from 88 s (56 atoms, 6 k-points, 10 steps) to 13 min (168 atoms, 3 k-points, 11 steps) on 16 vCPUs (AMD EPYC), summing to 30 min.", "r²SCAN relaxation in a fixed cell (280 atoms, 3 k-points, spin-polarised, cell with vacuum, 8 steps): 16 min on 32 vCPUs (AMD EPYC).", "r²SCAN single point, 10 runs (spin-polarised): from 51 s (56 atoms, 36 k-points) to 8.7 min (168 atoms, 4 k-points, cell with vacuum) on 16 vCPUs (AMD EPYC), summing to 34 min.", "r²SCAN single point (280 atoms, 4 k-points, spin-polarised, cell with vacuum): 6.9 min on 32 vCPUs (AMD EPYC).", "r²SCAN single point with band energies, 4 runs (spin-polarised): from 20 s (56 atoms, 8 k-points, bands at 1 k-point) to 17 min (168 atoms, 8 k-points, bands at 11 k-points, cell with vacuum) on 16 vCPUs (AMD EPYC), summing to 26 min.", "r²SCAN single point with band energies (280 atoms, 4 k-points, bands at 11 k-points, spin-polarised, cell with vacuum): 12 min on 32 vCPUs (AMD EPYC).", "HSE06 single point with band energies (56 atoms, 4 k-points, bands at 2 k-points, spin-polarised): 2.0 min on 32 vCPUs (AMD EPYC).", "HSE06 single point (56 atoms, 6 k-points, spin-polarised, cell with vacuum): 11 min on 16 vCPUs (AMD EPYC).", "HSE06 single point (112 atoms, 3 k-points, spin-polarised, cell with vacuum): 19 min on 32 vCPUs (AMD EPYC).", "Together these used 62 vCPU-hours.", "These runs were for 3 cuts of its faces together."]}}